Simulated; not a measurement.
{"formula": "AgAu5Sn", "space_group": "C2/c", "property": "plasma frequency and Fermi velocity", "method": {"name": "r²SCAN", "program": "The DFT code and BoltzTraP2 26.3.1", "known_error": "In our tests on 28 metals, its plasma frequencies missed the measured ones by 13% in the median and were mostly too high, most of all in the magnets Fe and FeSn, at 1.7 and 2.6 times the measured."}, "notes": ["BoltzTraP2 interpolated the bands from 4507 irreducible k-points. The sums over the Fermi surface are at 300 K, without spin–orbit coupling. The plasma frequency is Drude's, unscreened. All electrons are taken to have one mean free path λ, which isn't calculated. Correlations that make electrons heavier are left out."], "caution": "The crystal's structure or ground state is in some doubt; see the notes after the results.", "structure": {"cell": {"a": 6.423, "b": 8.017, "c": 10.586, "beta": 103.96}, "sites": [["Ag", "4e", 0, 0.179, 0.25], ["Au", "4e", 0, 0.8048, 0.25], ["Au", "8f", 0.1154, 0.5053, 0.6534], ["Au", "8f", 0.1826, 0.1022, 0.5444], ["Sn", "4c", 0.25, 0.25, 0]], "relaxed_in": "r²SCAN", "starting_structure": "a calculated one from the Alexandria database"}, "values": {"plasma_frequency_eV": 5.31, "rms_fermi_velocity_1e5_m_per_s": 9.08, "resistivity_times_mean_free_path_1e-16_ohm_m2": 16.8, "lowest_plasma_frequency_eV": 4.97, "highest_plasma_frequency_eV": 5.63, "resistivity_times_mean_free_path_along_best_axis_1e-16_ohm_m2": 15.5, "resistivity_times_mean_free_path_along_worst_axis_1e-16_ohm_m2": 19.1}, "ground_state": {"method": "r²SCAN", "program": "dft", "energy_above_hull_meV_per_atom": 67, "magnetic_order": "none"}, "notes_on_the_results": {"notes": ["The plasma frequency is 5.63 eV at 4° from a, 5.32 along b and 4.97 at 4° from the normal to the ab plane, with a root mean square of 5.31. On their own k-mesh, these sums have 0.25 states per eV and atom at the Fermi level.", "The resistivity times λ is 15.5 × 10⁻¹⁶ Ω m² at 7° from a, 16.3 along b and 19.1 at 7° from the normal to the ab plane, with a harmonic mean of 16.8.", "The remaining notes are on the crystal's structure and ground state.", "The crystal's relaxation moved far from the starting structure."]}, "run_times": {"this_property": ["r²SCAN single point with band energies, 17 runs (14 atoms, 192 k-points): from 29 s (bands at 88 k-points) to 1.8 min (bands at 644 k-points) on 16 vCPUs, summing to 18 min.", "BoltzTraP2, band interpolation and Boltzmann transport, 4 runs (14 atoms): from 8 s (7 bands, 88 irreducible k-points) to 19 s (8 bands, 1,692 irreducible k-points) on 4 vCPUs (AMD EPYC), summing to 46 s.", "BoltzTraP2, band interpolation and Boltzmann transport (14 atoms, 7 bands, 4,507 irreducible k-points): 51 s on 32 vCPUs (Intel Xeon).", "Together these used 5.3 vCPU-hours."]}}